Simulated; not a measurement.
{"formula": "Ba2YInSe5", "space_group": "Cmc2_1", "property": "the band gap in LAK, TASK, mTASK or HLE17, semilocal stand-ins for a hybrid", "method": {"name": "a meta-GGA made for gaps, starting from the crystal as relaxed in r²SCAN+rVV10", "program": "VASP 6.6.1", "settings": {"functional": "HLE17"}, "run_in": "HLE17", "in_general": "Each meta-GGA is self-consistent on the ground state's structure and magnetic order, without spin–orbit coupling. In our tests against measured gaps, mean errors for s–p semiconductors and wide-gap insulators were: TASK +0.1 and −0.5 eV, mTASK +0.4 and +0.5, LAK −0.2 and −2.4, HLE17 −0.3 and −1.7, and r²SCAN −0.6 and −2.5. All were low for oxides with empty d shells, and TASK averaged −0.7 in oxides and fluorides. VASP gives the levels, and our own scripts find the band edges. Any check in GPAW calls Libxc through a wrapper of our own for LAK and HLE17, and makes some of its PAW files afresh.", "caveats": ["HLE17's authors scaled its exchange and correlation empirically, partly to match semiconductors' measured band gaps, and this crystal may have been among those used."]}, "values": {"band_gap_in_HLE17_in_eV": 1.59, "excess_of_the_least_direct_gap_over_the_band_gap_in_HLE17_in_eV": 0}, "structure": {"cell": {"a": 4.27, "b": 18.811, "c": 13.322}, "sites": [["Ba", "4a", 0, 0.1172, 0], ["Ba", "4a", 0, 0.1325, 0.3679], ["Y", "4a", 0, 0.2107, 0.6639], ["In", "4a", 0, 0.4482, 0.2449], ["Se", "4a", 0, 0.05, 0.6314], ["Se", "4a", 0, 0.291, 0.0238], ["Se", "4a", 0, 0.3129, 0.3127], ["Se", "4a", 0, 0.3568, 0.6813], ["Se", "4a", 0, 0.4948, 0.9163]], "relaxed_in": "r²SCAN+rVV10", "starting_structure": "a measured one from the Crystallography Open Database"}, "notes_on_the_results": {"notes": ["Band gap in HLE17, by VASP, on the structure that r²SCAN+rVV10 gave: 1.59 eV, direct, at Γ.", "Band gap in r²SCAN+rVV10 itself, by our DFT code in the ground state: 1.58 eV, direct, at Γ."]}, "run_times": {"this_calculation": ["VASP, HLE17 ground state and band-edge search (18 atoms, 20 k-points): 17 min on 16 vCPUs (Intel Xeon)."]}}